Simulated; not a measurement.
{"formula": "Sc6C2O", "space_group": "C2/m", "property": "electric field gradients and quadrupole couplings", "method": {"name": "r²SCAN", "program": "dft", "known_error": "In our tests on 74 crystals, 83 quadrupole couplings of various elements lay typically 10% from the measured ones, and within 25% four times in five, though small ones can be far off."}, "notes": ["The gradients are for atoms at rest. Vzz is the tensor's principal value of largest size. A coupling is the size of eQVzz/h, for the isotope's tabulated quadrupole moment Q (Stone, IAEA, INDC(NDS)-0833, 2021). A site's number counts its element's sites in the structure's order."], "caution": "Some of these results are doubtful; see the notes after them.", "structure": {"cell": {"a": 14.289, "b": 3.294, "c": 6.611, "beta": 103.9}, "sites": [["Sc", "4i", 0.1622, 0, 0.0948], ["Sc", "4i", 0.1698, 0, 0.5695], ["Sc", "4i", 0.4956, 0, 0.7598], ["C", "4i", 0.3366, 0, 0.6734], ["O", "2a", 0, 0, 0]], "relaxed_in": "r²SCAN", "starting_structure": "a calculated one from the Alexandria database"}, "values": {"sites": {"Sc1": {"Vzz_1e21_V_per_m2": 4.32, "asymmetry": 0.15, "Vzz_axis": "towards a neighbouring O", "isotope": "45Sc", "quadrupole_coupling_size_MHz": 23.0, "highest_NQR_line_MHz": 4.91}, "Sc2": {"Vzz_1e21_V_per_m2": -0.6, "asymmetry": 0.06, "Vzz_axis": "at 54° to its shortest bond (to C)", "isotope": "45Sc", "quadrupole_coupling_size_MHz": 3.21, "highest_NQR_line_MHz": 0.688}, "Sc3": {"Vzz_1e21_V_per_m2": -4.67, "asymmetry": 0.08, "Vzz_axis": "towards a neighbouring C", "isotope": "45Sc", "quadrupole_coupling_size_MHz": 24.8, "highest_NQR_line_MHz": 5.32}, "C": {"Vzz_1e21_V_per_m2": 0.67, "asymmetry": 0.43}, "O": {"Vzz_1e21_V_per_m2": -1.28, "asymmetry": 0.15, "isotope": "17O", "quadrupole_coupling_size_MHz": 0.795, "highest_NQR_line_MHz": 0.237}}}, "ground_state": {"method": "r²SCAN", "program": "dft", "energy_above_hull_meV_per_atom": 29, "magnetic_order": "none"}, "notes_on_the_results": {"notes": ["At C and O, a coarser mesh of k-points may change the gradient by up to a quarter, or by 0.04 × 10²¹ V/m² where it is small."]}, "run_times": {"this_property": ["r²SCAN single point with electric field gradients, 2 runs (9 atoms): 14 s (1,280 k-points) and 24 s (3,000 k-points) on 16 vCPUs (AMD EPYC)."]}}